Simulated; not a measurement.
{"formula": "Cu2HgGeSeS3", "space_group": "Cm", "property": "point defect", "of": {"defect": "Mg on Cu's site"}, "method": {"name": "HSE06 supercell at one k-point, with the atoms held where r²SCAN left them after a search in PBEsol, and corrected for its size", "program": "VASP 6.6.1, with our DFT code for the band gap and the permittivities, and pydefect 0.10.1 for the correction"}, "notes": ["A shallow level's depth isn't the hybrid's own, since the model takes its mass and permittivity from the study in r²SCAN.", "The remaining notes are on the crystal's structure and ground state.", "r²SCAN puts Cu's and Ag's filled d levels too high, so such a compound's gap is typically 0.6 to 1.1 eV too narrow, and can close."], "caution": "Some of these results are doubtful; see the notes after them.", "structure": {"cell": {"a": 7.894, "b": 7.877, "c": 6.596, "beta": 126.21}, "sites": [["Cu", "4b", 0, 0.2351, 0], ["Hg", "2a", 0.4911, 0, 0.4839], ["Ge", "2a", 0.9815, 0, 0.4806], ["Se", "2a", 0.3548, 0, 0.7649], ["S", "2a", 0.8938, 0, 0.7505], ["S", "4b", 0.3546, 0.2751, 0.2156]], "relaxed_in": "r²SCAN", "starting_structure": "a calculated one from the Open Quantum Materials Database"}, "values": {"host_band_gap_eV": 0.94, "stable_charges": [1, 0], "further_charges_may_be_stable": true, "transition_levels": [{"charges": "+1/0", "above_valence_band_eV": 0.94, "below_conduction_band_eV": 0.0, "kind": "shallow donor"}]}, "ground_state": {"method": "r²SCAN", "program": "our DFT code", "energy_above_hull_meV_per_atom": 24, "magnetic_order": "none"}, "notes_on_the_results": {"notes": ["Charges from +1 to −1 were calculated, in a supercell of 48 atoms whose images lie 10.3 Å apart. There, at one mean-value k-point, away from Γ, VASP relaxed ten defect structures with PBEsol, and then, with r²SCAN, the best at each charge that the defect held. A relaxation stops, often at its first step in the second functional, once it is predicted to gain under 4 meV more in the first or 8 meV in the second, and that gain is counted. One that runs out of steps may have up to 50 meV left. The size correction (after Kumagai and Oba) uses a static permittivity of 12.9 to 16.3 by axis, from our DFT code's perturbation theory with r²SCAN. That functional gives this crystal a direct gap of only 0.24 eV, so the permittivity is a rough one, from a coarse k-mesh that avoids the points of high symmetry.", "VASP then ran HSE06 on two of the defect's structures and on the perfect cell, with the atoms held. Those are the states that were stable in r²SCAN or might become so, and the hybrid hasn't tested any other charge. The valence-band top is the perfect cell's highest level, moved by r²SCAN's step from its k-point to the true top, and the gap of 0.9 eV is HSE06's by our DFT code. These values leave out spin–orbit coupling, which hardly changes the ground state's gap.", "As the Fermi level rises through the gap, the defect's charge goes from +1 to 0. (+1/0) is shallow: no deeper state of its electron was found, and a hydrogen-like model with a calculated band mass of 0.11 free-electron masses binds it by under 0.01 eV. No negative state was found to be stable in the gap.", "Counting from the valence-band top, the study from r²SCAN's energies, in the same gap, has (+1/0) shallow, under 0.01 eV from the conduction-band bottom by a hydrogen-like model.", "At a charge of +1, it has 3 S at 2.42 Å and 1 Se at 2.52 Å, where Cu had 3 S at 2.29 Å and 1 Se at 2.44 Å.", "In HSE06 some of the charge is in a band at a charge of 0, so that state is left out.", "At a charge of −1 the extra electrons spread widely from each of the search's usual starting structures that settled in PBEsol, whose conduction band lies too low. So four distorted starting structures were relaxed again at a k-point where that band lies 0.35 eV higher. None gave a settled structure with those electrons localised in the gap. A DX centre isn't ruled out.", "These further numbers aren't settled. A state at a charge of 0 isn't counted, since some of the charge is in a band. If it is counted, then by HSE06's own states, at +1 and 0, (+1/0) lies 0.82 eV inside the conduction band. The energy of so spread an electron depends on the cell. At its one k-point, the perfect crystal's lowest empty level lies 1.01 eV above the conduction-band bottom, and the electron gains up to 0.13 eV by exchange with itself.", "With so narrow a gap in r²SCAN the bands are far from parabolic, so the band mass is rough, and so is a shallow level's depth. Only the nearest neighbours are listed, so longer bonds may be left out."], "on_the_method": {"known_error": "Twenty donors' levels were 0.13 eV from measured ones on average, but the eight deeper than 0.1 eV were 0.3 off and the worst 1.2."}}, "run_times": {"this_property": ["Our DFT code, r²SCAN single point (8 atoms, 60 k-points): 10 s on 4 vCPUs (AMD EPYC).", "Our DFT code, HSE06 single point with band energies, 2 runs (8 atoms, 100 k-points): 84 s (bands at 3 k-points) and 1.8 min (bands at 5 k-points) on 16 vCPUs (AMD EPYC).", "Our DFT code, HSE06 single point (8 atoms, 100 k-points): 56 s on 16 vCPUs (AMD EPYC).", "Our DFT code, r²SCAN single point with band energies (8 atoms, 128 k-points, bands at 4 k-points): 15 s on 4 vCPUs (AMD EPYC).", "Our DFT code, r²SCAN DFPT permittivity and Born charges with their ground state (8 atoms, 60 k-points): 2.8 min on 16 vCPUs (AMD EPYC).", "Our DFT code, r²SCAN DFPT Γ-point phonons with their ground state (8 atoms, 60 k-points): 13 min on 16 vCPUs (AMD EPYC).", "pydefect, finite-size charge corrections, 10 runs: 2 to 3 s each on 4 vCPUs, summing to 23 s.", "Its runs, timed or not, include those on the perfect crystal, and the semilocal search for the defect's structures."]}}